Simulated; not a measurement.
{"film": "amorphous In–Ga–Zn oxide (In:Ga:Zn = 10:1:1)", "defect": "an oxygen vacancy", "method": "Plane-wave PAW DFT in VASP 6.6.1, with the potentials In_d, Ga_d_GW, Zn, O and H, at 450 eV, in a periodic amorphous cell of about 72 metal atoms, made self-consistent at the one k-point (¼, ¼, ¼). Each run begins with a rough one in PBEsol, which in a charged cell gives a BRMIX warning, as it starts from neutral atoms. Every run is a single point at a structure that r²SCAN relaxed in our DFT code, in a cell that a learned potential had quenched. A defect's structure is a minimum from a search about one site. It needn't be the lowest there, nor its charge the stable one. The cell has one defect for about 100 O, and a uniform background cancels any charge. Its O are matched to the perfect film's by the least movement, which also names any vacant site, and a distance from the defect is from the nearest of that site and its H. r²SCAN and LAK are meta-GGAs, and HSE06 is a screened hybrid. A quadrupole coupling, as NMR sees it, is C_Q = eQV_zz/h, where V_zz is the largest principal value in size of the electric field gradient at the nucleus, with the atoms at rest and no spin. η is that tensor's asymmetry, from 0 to 1, and near 1 the sign of C_Q means little. Q is 2.85783 for ²H, −25.58 for ¹⁷O, 772 for ¹¹⁵In, 107 for ⁷¹Ga and 122 for ⁶⁷Zn, in mb (Pyykkö, Mol. Phys. 116, 1328, 2018), the last good to 8%. The cores are frozen, so their polarisation is left out. The atoms described are any H, any hydroxyl's O, the nearest metal to any H on metal and, where electrons are trapped, the nearby metal or pair of metals whose spheres gain most s electrons in r²SCAN. Beside an H, those must also match the metals that hold the electrons in our DFT code. If that leaves no O or no metal, the most changed one is added, which is that within 4 Å whose 1s level the defect moves most, up or down. In, Ga and Zn count as bonded to O within 2.65, 2.35 and 2.5 Å, and to H within 2.45, 2.2 and 2.25, and H to O within 1.3.", "film's_making": "The film is modelled by 7 cubic, periodic and stoichiometric cells of 177 atoms, with no surface and no hydrogen of their own. A learned potential cooled each from a melt, at 30 K/ps from 1,900 to 700 K, at no pressure. Most compositions were cooled more slowly, but those like this one then tend to crystallise. 1 more of this film's cells was dropped for beginning to crystallise. r²SCAN relaxed the cells to zero pressure, though a cube keeps a shear stress of about 1 GPa, and aged them: it put a vacancy (neutral, and +2) or a proton at each O, or a hydride beside each metal atom, relaxed, undid that and relaxed again, and kept any form that was over 0.04 eV lower with no O–O or metal–metal bond. A wider search can still find lower ones. A sputtered or ALD film isn't made so, and its structure may differ.", "known_errors": "Against PySCF's r²SCAN with all electrons in 11 small molecules, the gradients at In, Ga and Zn were on average 10 to 12% too small with the usual potentials, and 2 to 4% with semicore ones, which free the next s and p shells. With either they were about 4% too small at O, and 3% too large at H. In four cells of amorphous InGaZnO₄, semicore potentials raised In's by 10%, Ga's by 9% and Zn's by 4%. No value here is corrected for that. In five defects' cells with the usual potentials, a cutoff of 600 eV or four k-points moved an element's in r²SCAN by under 1% on average. No larger cell was tried, and no second code has repeated a film.", "lab_check": "Against seven measured couplings of Zn, Ga and O in crystalline oxides and hydroxides, r²SCAN's median miss was 20%, which misses our bar of 15%, LAK's 20% and HSE06's 18%. r²SCAN's were 20 to 26% too small at three Ga, 43% at the one Zn, and up to 17% too large at three O. With semicore potentials, which we tried afterwards, its median miss was 18%. We found none at In or H, or in a film.", "series": "Quadrupole couplings: oxygen vacancies in amorphous In–Ga–Zn oxide (In:Ga:Zn = 10:1:1)", "cell": {"name": "cell 7, site 116", "atoms_with_no_defect": "In60 Ga6 Zn6 O105", "side_Å": 13.43, "film's_density_g/cm³": 6.57}, "charge": "+2", "metals_about_the_vacant_site_in_the_perfect_film": "In3Ga", "atoms_within_4_Å_of_the_defect_or_described_below,_by_their_numbers_in_this_cell,_xyz_in_Å": "the vacant site: 0.00 0.00 0.00; Ga 62: -2.08 -0.56 -0.56; In 11: 0.01 2.15 -0.93; O 104: -1.80 1.14 -1.15; O 74: -2.02 -1.04 1.17; In 26: -0.67 -0.22 2.68; O 171: -1.50 1.47 1.84; O 86: 0.79 2.55 0.91; O 106: 1.02 -1.29 2.34; O 99: 1.14 1.21 -2.40; O 81: -1.52 -2.06 -1.47; O 78: 3.21 -2.00 -0.86; Ga 64: 2.59 -0.39 2.90", "about_this_form": ["The film doesn't go back once this defect is undone, so its changes include a lasting rearrangement."], "nuclei": [{"nucleus": "¹⁷O of atom 104", "is": "the most changed O within 4 Å", "neighbours_(and_how_many_O_each_metal_has)": "Ga at 1.82 Å (4 O), In at 2.08 Å (4 O), In at 2.17 Å (5 O)", "from_the_defect_Å": 2.42, "in_the_perfect_film": "Ga at 1.85 Å (5 O), In at 2.08 Å (5 O), In at 2.11 Å (5 O)", "moved_from_there_Å": 0.29, "in_the_perfect_film_in_r²SCAN": {"C_Q_MHz": 4.71, "η": 0.14}, "C_Q_MHz": {"r²SCAN": 6.21, "LAK": 5.74, "HSE06": 6.51}, "η": {"r²SCAN": 0.07, "LAK": 0.09, "HSE06": 0.05}}, {"nucleus": "⁷¹Ga of atom 62", "is": "the most changed metal within 4 Å", "neighbours": "O at 1.80, 1.82, 1.84 and 1.94 Å; nearest metal In at 3.01 Å", "from_the_defect_Å": 2.23, "in_the_perfect_film": "O at 1.84, 1.85, 1.86, 2.01 and 2.21 Å; nearest metal In at 3.06 Å", "moved_from_there_Å": 0.26, "in_the_perfect_film_in_r²SCAN": {"C_Q_MHz": 19.2, "η": 0.71}, "C_Q_MHz": {"r²SCAN": 25.9, "LAK": 26.0, "HSE06": 26.9}, "η": {"r²SCAN": 0.54, "LAK": 0.54, "HSE06": 0.56}}], "other_atoms_within_4_Å": {"columns": "the atom (and its neighbours), its distance from the defect in Å, C_Q in MHz in the perfect film in r²SCAN, the same here in r²SCAN, LAK and HSE06, and η here in r²SCAN", "rows": ["In 11 (4 O, was 5 O) 2.34 206 -175 -172 -185 0.44", "O 74 (In2Ga, was In3Ga) 2.56 -2.24 5.13 4.85 5.30 0.69", "In 26 (5 O, was 6 O) 2.77 -375 -273 -269 -285 0.65", "O 171 (In3) 2.80 3.57 2.42 2.17 2.60 0.91", "O 86 (In3) 2.82 4.64 -4.74 -4.50 -4.95 0.79", "O 106 (In2Ga) 2.86 2.92 3.10 2.81 3.23 0.40", "O 99 (In3, was In4) 2.92 -2.76 -4.17 -3.82 -4.43 0.61", "O 81 (In3Ga) 2.95 -2.30 -2.04 -1.85 -2.14 0.59", "O 78 (In4) 3.88 2.20 2.98 2.55 3.24 0.52", "Ga 64 (4 O, was 5 O) 3.91 16.0 -20.6 -20.7 -21.7 0.57"]}, "run_times": ["r²SCAN ground state, with core levels and field gradients, in VASP, 2 runs (176 to 177 atoms): 630 to 959 s each on 16 vCPUs (AMD EPYC).", "LAK ground state, with core levels and field gradients, in VASP (176 atoms): 863 s on 16 vCPUs (AMD EPYC).", "HSE06 ground state, with core levels and field gradients, in VASP (176 atoms): 3,459 s on 16 vCPUs (AMD EPYC)."]}